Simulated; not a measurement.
{"formula": "HoCuS2", "space_group": "Pnma", "property": "surface energy and band edges", "of": {"face": "(1 0 0)", "termination": "S, with Ho at 0.92 Å beneath it as cut"}, "method": {"name": "r²SCAN on a slab, with HSE06 for the band edges that are marked so", "program": "our DFT code", "known_error": "In our tests on ten faces, ionisation energies were on average 0.4 eV off in HSE06 and 0.8 in r²SCAN, and up to 1.1 and 1.7 too low (MgO), and seven faces' affinities 0.3 and 0.4 eV off on average, and up to 0.9 and 1.2; the surface energy is untested."}, "notes": ["The cut breaks 8.2 Ho–S (2.69 Å) bonds per nm², for the two new faces together.", "The band edges leave out the 4f levels of Ho, which may really lie in the gap and set the ionisation energy or the affinity.", "The slab is bare and stoichiometric. A learned potential (PET-OMat) chose its cut and starting positions, from which r²SCAN relaxed it, with its middle held. A reconstruction may have been missed.", "The remaining notes are on the crystal's structure and ground state.", "Ho is calculated as trivalent, with its 4f electrons held in the core, so their moment and levels are left out. Its PAW file is pslibrary's, regenerated with an added f projector that was set by agreement with VASP.", "r²SCAN puts Cu's and Ag's filled d levels too high, so such a compound's gap is typically 0.6 to 1.1 eV too narrow, and can close."], "values": {"surface_energy_J_per_m2": 0.63, "ionisation_energy_eV": 5.66, "electron_affinity_eV": 3.78, "ionisation_energy_hse06_eV": 6.28, "electron_affinity_hse06_eV": 3.65, "gap_at_face_eV": 1.88, "tensile_surface_stress_averaged_over_directions_N_per_m": 0.3, "outer_atoms_move_out_from_slab_middle_A": {"S": 0.02}}, "structure": {"cell": {"a": 13.345, "b": 3.925, "c": 6.225}, "sites": [["Ho", "4c", 0.1342, 0.25, 0.0009], ["Cu", "4c", 0.4562, 0.25, 0.1225], ["S", "4c", 0.2965, 0.25, 0.258], ["S", "4c", 0.4606, 0.25, 0.7452]], "relaxed_in": "r²SCAN", "starting_structure": "a measured one from the Crystallography Open Database", "slab": {"atoms": 32, "thickness_A": 26.7, "surface_cell": {"a": 3.92, "b": 6.23, "gamma": 90.0}}}, "ground_state": {"method": "r²SCAN", "program": "our DFT code", "energy_above_hull_meV_per_atom": 0, "magnetic_order_without_4f_moments": "none"}, "notes_on_the_results": {"notes": ["Another cut of this face gives 0.66 J/m²."]}, "run_times": {"this_property": ["The learned potential PET-OMat, first guess at the structure, which DFT may not use (16 atoms): 15 s on 4 vCPUs (Intel Xeon).", "The learned potential PET-OMat, screening and relaxations of candidate slabs, 3 runs (at most 128 atoms): from 32 s (1 face) to 6.9 min (13 faces) on 16 vCPUs, summing to 8.4 min.", "Our DFT code, r²SCAN relaxation in a fixed cell, 7 runs (cell with vacuum): from 9 s (16 atoms, 15 k-points, 5 steps) to 89 s (32 atoms, 10 k-points, 6 steps) on 16 vCPUs, summing to 4.1 min.", "Our DFT code, r²SCAN relaxation in a fixed cell (16 atoms, 15 k-points, cell with vacuum, 4 steps): 30 s on 4 vCPUs (AMD EPYC).", "Our DFT code, r²SCAN single point, 11 runs: from 15 s (16 atoms, 8 k-points, cell with vacuum) to 93 s (32 atoms, 24 k-points, cell with vacuum) on 4 vCPUs, summing to 6.9 min.", "Our DFT code, r²SCAN single point, 4 runs (cell with vacuum): from 18 s (32 atoms, 24 k-points) to 30 s (48 atoms, 12 k-points) on 16 vCPUs (AMD EPYC), summing to 96 s.", "Our DFT code, r²SCAN single point with band energies, 4 runs (cell with vacuum): from 30 s (32 atoms, 24 k-points, bands at 26 k-points) to 1.8 min (48 atoms, 12 k-points, bands at 21 k-points) on 16 vCPUs, summing to 4.2 min.", "Our DFT code, r²SCAN single point with band energies, 2 runs (16 atoms, bands at 1 k-point): 13 s (30 k-points) and 13 s (24 k-points) on 4 vCPUs (AMD EPYC).", "Our DFT code, HSE06 single point with band energies (16 atoms, 30 k-points, bands at 4 k-points): 2.2 min on 16 vCPUs (AMD EPYC).", "Our DFT code, HSE06 single point, 4 runs (cell with vacuum): from 1.9 min (16 atoms, 8 k-points) to 9.4 min (32 atoms, 4 k-points) on 16 vCPUs, summing to 22 min.", "Together these used 12 vCPU-hours.", "These runs were for 4 cuts of its faces together."]}}